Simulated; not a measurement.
{"formula": "FeCoAs4", "space_group": "P2/m", "property": "magnetic ordering temperature, exchange couplings and magnons", "method": {"name": "r²SCAN linear response, with a classical Monte Carlo", "program": "The DFT code and UppASD 6.0.2"}, "notes": ["The spins are turned slightly, with all the electrons free to relax, and the energy is mapped on E = −Σ J e·e over pairs of unit vectors, so a positive J favours parallel spins.", "The model leaves out anisotropy, which can hold a collinear order against a small gain.", "The Curie–Weiss temperature is much rougher than an ordering temperature, and can have the wrong sign where couplings compete.", "A coupling's neighbours are the number of such pairs that an atom of its first site has, on average.", "The remaining notes are on the crystal's structure and ground state.", "r²SCAN puts the magnetic metals Cr, Fe and Co too low in energy beside many of their compounds, so one that has been made can seem unstable, most of all where that element is among its competing phases.", "r²SCAN can give a metal moments that are too large, or that the real one lacks, and can choose the wrong order."], "caution": "Some of these results are doubtful; see the notes after them.", "structure": {"cell": {"a": 5.185, "b": 2.983, "c": 5.94, "beta": 90.1}, "sites": [["Fe", "1a", 0, 0, 0], ["Co", "1h", 0.5, 0.5, 0.5], ["As", "2m", 0.1797, 0, 0.3618], ["As", "2n", 0.3167, 0.5, 0.867]], "relaxed_in": "r²SCAN", "starting_structure": "a calculated one from the Materials Project"}, "values": {"curie_temperature_K": null, "mean_field_temperature_K": null, "curie_weiss_temperature_K": 233, "model_keeps_the_order": false, "magnon_bandwidth_meV": null, "mean_spins_with_what_they_induce_μB": {"Fe": 0.62, "Co": 0.64}, "chief_couplings": [{"pair": "Fe–Fe", "distance_Å": 2.98, "neighbours": 2, "spins": "parallel", "J_meV": 30.2}, {"pair": "Fe–Fe", "distance_Å": 5.18, "neighbours": 2, "spins": "parallel", "J_meV": 2.0}, {"pair": "Fe–Fe", "distance_Å": 5.97, "neighbours": 2, "spins": "parallel", "J_meV": -6.5}, {"pair": "Fe–Fe", "distance_Å": 8.95, "neighbours": 2, "spins": "parallel", "J_meV": -4.1}, {"pair": "Co–Co", "distance_Å": 2.98, "neighbours": 2, "spins": "parallel", "J_meV": 37.5}, {"pair": "Co–Co", "distance_Å": 5.97, "neighbours": 2, "spins": "parallel", "J_meV": 5.7}, {"pair": "Fe–Co", "distance_Å": 4.21, "neighbours": 4, "spins": "opposed", "J_meV": -1.3}, {"pair": "Fe–Co", "distance_Å": 4.21, "neighbours": 4, "spins": "opposed", "J_meV": -0.3}]}, "ground_state": {"method": "r²SCAN", "program": "dft", "energy_above_hull_meV_per_atom": 18, "magnetic_order": "ferrimagnetic", "kind_of_order_is_decided_in_this_method": false}, "notes_on_the_results": {"notes": ["In this calculation it is a metal.", "All of one atom's couplings add up to: Fe +47.0, Co +92.7 meV. In such a sum each counts as positive where it favours this order. The model fades them out between 12 and 24 Å, and each sum is of the faded ones, though the chief couplings are given whole. In the model, parallel spins lie 5.2 meV per spin above this order, with the structure held.", "Cooled in UppASD, the model ends in a spiral or canted state, 1.6 meV per spin below this order. That gain is 4.3% of the cooled state's energy. In that state the Fe–Fe pairs at 2.98 Å that are parallel in this order have a mean cosine of +0.71, and the Fe–Fe pairs at 8.95 Å that are parallel in this order have a mean cosine of −0.58.", "In a classical Monte Carlo (UppASD) the cooled state orders at 80 K, against 343 K in mean field. Since that state isn't the collinear order that was calculated, neither of its temperatures is given as a value. Couplings from small turns may not hold so far from the calculated order, so they suggest only that turning some spins would lower it. In one direction its order has next to no stiffness, since its layers or chains are hardly coupled or since couplings cancel, and a lone layer or chain of such spins never quite orders. So the Monte Carlo's figure is only an estimate: the temperature at which the order spreads across the finite sample that was simulated, or across one of its layers. Whether and where the real crystal orders would depend on its anisotropy and on quantum fluctuations, which are left out.", "The response is on a k-mesh of 1,000 points, with a smearing of 0.1 eV.", "A metal's distant couplings converge slowly. In our test on 142 metals of up to 16 atoms, by the force theorem, a k-mesh 1.5 times as fine, with the couplings faded out by 36 Å, changed the mean-field temperature by a median 1%. It changed those stiffnesses and magnon speeds that we would give as values by a median 3%, and one in ten by over 14%, and it reversed the order's stability against small turns in 9 of the metals.", "The remaining notes are on the crystal's structure and ground state.", "The magnetic order is undecided, since the lowest states are too close to rank with confidence."]}, "run_times": {"this_property": ["r²SCAN single point (6 atoms, 168 k-points, spin-polarised, light settings): 10 s on 4 vCPUs (AMD EPYC).", "r²SCAN single point with exchange couplings (6 atoms, 1,000 k-points, spin-polarised): 4.6 min on 8 vCPUs (Intel Xeon).", "UppASD, classical Heisenberg Monte Carlo temperature scan with the model's ground state (2 spins and 1,264 couplings per cell, supercells of some thousands of spins): 11 min on 4 vCPUs (AMD EPYC).", "Together these used 83 vCPU-minutes."]}}